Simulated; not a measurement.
{"formula": "Y3GeSe2", "space_group": "P-3m1", "property": "electric field gradients and quadrupole couplings", "method": {"name": "r²SCAN", "program": "dft", "known_error": "In our tests on 74 crystals, 83 quadrupole couplings of various elements lay typically 10% from the measured ones, and within 25% four times in five, though small ones can be far off."}, "notes": ["The gradients are for atoms at rest. Vzz is the tensor's principal value of largest size. A coupling is the size of eQVzz/h, for the isotope's tabulated quadrupole moment Q (Stone, IAEA, INDC(NDS)-0833, 2021). A site's number counts its element's sites in the structure's order."], "caution": "Some of these results are doubtful; see the notes after them.", "values": {"sites": {"Y1": {"Vzz_1e21_V_per_m2": 0.31, "asymmetry": 0.0}, "Y2": {"Vzz_1e21_V_per_m2": 1.59, "asymmetry": 0.0}, "Ge": {"Vzz_1e21_V_per_m2": 2.48, "asymmetry": 0.0, "Vzz_axis": "along c", "isotope": "73Ge", "quadrupole_coupling_size_MHz": 11.8, "highest_NQR_line_MHz": 1.96}, "Se": {"Vzz_1e21_V_per_m2": -1.48, "asymmetry": 0.0}}}, "structure": {"cell": {"a": 4.121, "c": 10.105}, "sites": [["Y", "1a", 0, 0, 0], ["Y", "2d", "1/3", "2/3", 0.3458], ["Ge", "1b", 0, 0, 0.5], ["Se", "2d", "1/3", "2/3", 0.8366]], "relaxed_in": "r²SCAN", "starting_structure": "a guess, made by putting other elements into another crystal's structure, and relaxing or resizing it with learned potentials"}, "ground_state": {"method": "r²SCAN", "program": "dft", "energy_above_hull_meV_per_atom": 54, "magnetic_order": "none"}, "notes_on_the_results": {"notes": ["By Löwdin's projections, Ge's p orbital along the axis of Vzz holds 1.16 electrons, and the two across it 1.13 each on average. These counts move charge from anions to cations, so they compare only between sites with like neighbours, and to about 0.03 electron. In our tests an imbalance of under 0.2 electron followed the gradient poorly.", "At Y1, Y2 and Se, a coarser mesh of k-points may change the gradient by up to a quarter, or by 0.04 × 10²¹ V/m² where it is small.", "The remaining notes are on the crystal's structure and ground state.", "The crystal lies 54 meV per atom above another structure of this formula, one from OQMD in space group Immm."]}, "run_times": {"this_property": ["r²SCAN single point with electric field gradients (6 atoms, 3,087 k-points): 9 s on 16 vCPUs (AMD EPYC).", "r²SCAN single point with electric field gradients (6 atoms, 1,701 k-points): 41 s on 4 vCPUs (Intel Xeon).", "r²SCAN single point (6 atoms, 576 k-points): 17 s on 4 vCPUs (Intel Xeon).", "Together these used 6.3 vCPU-minutes."]}}